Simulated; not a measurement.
{"formula": "BaSrMnSe3", "space_group": "Pnma", "property": "lattice thermal conductivity", "of": {"temperature_K": 300}, "method": {"name": "the phonons' Boltzmann equation with three-phonon, four-phonon and isotope scattering but none by spins, and wave-like tunnelling between branches, on forces from r²SCAN+rVV10", "program": "The DFT code, phono3py 4.13 and FourPhonon 1.3, with our own scripts for the force constants", "known_error": "In our test of r²SCAN near 300 K on 44 crystals that are bonded in three dimensions, it lay typically 13% above single crystals' measured values and 50% above polycrystals', and one in ten was off by a factor of 2. None of those was a metal or a magnet, or held hydrogen."}, "notes": ["Ba and Sr are ordered here on sites with like surroundings, over which a real sample may mix them at random. The conductivity is the ordered model's. Scattering by disorder is left out, so the disordered alloy's may be several times lower, above all where it mixes unlike masses.", "The conductivity is a mean over directions, for the perfect lattice as it is at 0 K, whether or not that survives to this temperature.", "The force constants were fitted to the forces in 30 randomly displaced supercells, with Born charges found by perturbation theory with PBEsol+U, on the crystal as relaxed in that, with a U of 3.9 eV on Mn.", "The strongest bonds set the cubic forces' share, which says little of a loosely held atom.", "The carriers' medians are weighted by the heat that each mode carries, and that of the free path needn't be the product of the other two. These medians follow whichever modes still carry the heat, so more scattering can raise them.", "The carriers' speed along a direction is only its part that way, and the figures that name no direction are of the mean.", "Branches are counted from the lowest at each wavevector.", "The phonons' mesh has 273 wavevectors, and a listed mode's share of the heat is that of all its equivalent wavevectors together. The modes nearest Γ also stand for the longer waves that the mesh misses, so their shares, and those of the lowest frequencies, depend on the mesh.", "Tunnelling between branches is in the conductivity, and is left out of the shares of the heat and of the medians.", "An element's sites are numbered in the order in which the structure lists them.", "The heat capacity and the diffusivity too are the vibrations' alone.", "Wavevectors q are in the reciprocal axes of the conventional cell.", "The remaining notes are on the crystal's structure and ground state.", "Without a U, the gap in r²SCAN+rVV10 of a compound with moments on an open d shell can be several times too narrow.", "r²SCAN+rVV10 can choose the wrong magnetic order, or give one to a crystal that really has none."], "caution": "The crystal's structure or ground state is in some doubt; see the notes after the results.", "structure": {"cell": {"a": 9.051, "b": 4.428, "c": 17}, "sites": [["Ba", "4c", 0.0784, 0.25, 0.2082], ["Sr", "4c", 0.2514, 0.25, 0.9574], ["Mn", "4c", 0.1254, 0.25, 0.6313], ["Se", "4c", 0.0028, 0.25, 0.4024], ["Se", "4c", 0.1869, 0.25, 0.7764], ["Se", "4c", 0.371, 0.25, 0.563]], "relaxed_in": "r²SCAN+rVV10", "starting_structure": "a calculated one from the Open Quantum Materials Database"}, "values": {"conductivity_W_per_m_K": 1.5, "conductivity_by_axis_W_per_m_K": {"a": 1.0, "b": 2.2, "c": 1.1}, "isotopically_pure_conductivity_W_per_m_K": 1.5, "conductivity_in_100_nm_grains_W_per_m_K": 1.2, "conductivity_by_axis_within_one_100_nm_grain_W_per_m_K": {"a": 0.87, "b": 1.9, "c": 0.86}, "frequency_below_which_heat_is_carried_in_100_nm_grains_cm-1": {"50%": 50, "90%": 113}, "percent_of_heat_by_the_lowest_three_branches_in_100_nm_grains": 38, "lattice_thermal_diffusivity_mm2_per_s": 1.0, "isochoric_heat_capacity_MJ_per_m3_K": 1.41, "heat_carriers": {"median_free_path_nm": 13, "median_speed_km_per_s": 1.8, "median_lifetime_ps": 7.3, "percent_of_heat_capacity_that_carries_half_the_heat": 1.6}, "heat_carriers_along_the_best_direction": {"median_speed_km_per_s": 1.4, "median_lifetime_ps": 6.8, "percent_of_heat_capacity_that_carries_half_the_heat": 1.4}, "heat_carriers_along_the_worst_direction": {"median_speed_km_per_s": 1.2, "median_lifetime_ps": 7.1, "percent_of_heat_capacity_that_carries_half_the_heat": 0.82}, "frequency_below_which_heat_is_carried_cm-1": {"50%": 42, "90%": 103}, "percent_of_heat_by_frequency_cm-1": {"0 to 20": 14, "20 to 40": 33, "40 to 60": 22, "60 to 80": 12, "80 to 100": 7, "100 to 120": 4, "120 to 140": 2, "over 140": 5}, "percent_of_heat_by_branch": {"1": 15, "2": 16, "3": 14, "4": 6, "5": 9, "6": 3, "7 to 72": 36}, "modes_that_carry_the_most_heat": [{"branch": 3, "at": "q = (0, 1/13, 0)", "equivalent_wavevectors": 2, "frequency_cm-1": 23, "speed_km_per_s": 3.9, "lifetime_ps": 35, "percent_of_heat": 3.4}, {"branch": 5, "at": "q = (1/7, 1/13, 1/3)", "equivalent_wavevectors": 8, "frequency_cm-1": 40, "speed_km_per_s": 3.6, "lifetime_ps": 11, "percent_of_heat": 3.0}, {"branch": 5, "at": "q = (0, 1/13, 1/3)", "equivalent_wavevectors": 4, "frequency_cm-1": 34, "speed_km_per_s": 3.6, "lifetime_ps": 16, "percent_of_heat": 2.5}, {"branch": 3, "at": "q = (1/7, 1/13, 0)", "equivalent_wavevectors": 4, "frequency_cm-1": 31, "speed_km_per_s": 3.8, "lifetime_ps": 12, "percent_of_heat": 1.8}, {"branch": 3, "at": "q = (0, 0, 1/3)", "equivalent_wavevectors": 2, "frequency_cm-1": 24, "speed_km_per_s": 3.4, "lifetime_ps": 19, "percent_of_heat": 1.7}, {"branch": 1, "at": "q = (0, 0, 1/3)", "equivalent_wavevectors": 2, "frequency_cm-1": 14, "speed_km_per_s": 2.1, "lifetime_ps": 43, "percent_of_heat": 1.6}, {"branch": 2, "at": "q = (1/7, 1/13, 0)", "equivalent_wavevectors": 4, "frequency_cm-1": 18, "speed_km_per_s": 2.2, "lifetime_ps": 31, "percent_of_heat": 1.6}, {"branch": 1, "at": "q = (0, 1/13, 0)", "equivalent_wavevectors": 2, "frequency_cm-1": 13, "speed_km_per_s": 2.3, "lifetime_ps": 45, "percent_of_heat": 1.5}], "heat_capacity_weighted_anharmonic_linewidth_percent_of_frequency": 1.6, "cubic_forces_at_classical_thermal_displacements_percent_of_harmonic": 21, "four_phonon_percent_of_heat_carrying_phonons_scattering": 10, "tunnelling_percent_of_conductivity": 11}, "ground_state": {"method": "r²SCAN+rVV10", "program": "dft", "energy_above_hull_meV_per_atom": 21, "magnetic_order": "antiferromagnetic"}, "notes_on_the_results": {"notes": ["The forces are those of the antiferromagnetic state that was calculated, at 0 K. Its spins then have less symmetry than the crystal, so the fit averages the force constants over their domains, and misses the harmonic forces by 0.3%. Heat that the spins carry is left out, and so is their scattering of phonons. That scattering would lower the lattice's part, above all where the spins are disordered. In our test at 300 K, MnF₂, MnO and MnTe, and NiO and Fe₂O₃ with a U, came out at 0.7 to 1.4 times their measured conductivities, but Cr₂O₃ at 3.4 times.", "The conductivity would be 12% higher without four-phonon scattering, and 2% lower in the relaxation-time approximation.", "Our own correction for the longest sound waves, which phono3py's mesh samples poorly, gives 11% of the conductivity.", "The grains' walls are taken to scatter every phonon. The conductivity in grains includes 0.16 W/(m K) of tunnelling, which was calculated again with the walls' scattering added to the modes' widths. The values by axis within one grain include tunnelling.", "Tunnelling isn't calculated again for the mean values without four-phonon scattering and with one isotope of each element, but is held at 0.16 W/(m K).", "By the fitted force constants, the lowest optical mode at Γ is 34 cm⁻¹, moving the atoms mostly along a, with 51% of its kinetic energy on Ba and 34% on Se (27% on Se2); and the lowest mode of the waves that double the cell, at q = (0, 0, 1/2), is 21 cm⁻¹, moving the atoms mostly along a, with 44% of its kinetic energy on Se (17% on Se2 and 14% on Se1), 31% on Ba and 16% on Sr. Under 40 cm⁻¹ the fit can be off by tens of cm⁻¹, and can hide a weak instability. A mode can be low because its atoms are heavy, so these shares needn't show which atom is held most loosely.", "A separate calculation of its harmonic spectrum, by frozen waves, found no imaginary mode at its own wavevectors.", "The remaining notes are on the crystal's structure and ground state.", "Another structure of this formula, one from OQMD in space group Pnma too but with its atoms arranged differently, lies 9 meV per atom below the crystal."]}, "run_times": {"this_property": ["Drawing of randomly displaced supercells: 2 s on 4 vCPUs (AMD EPYC).", "r²SCAN+rVV10 single point, 32 runs (spin-polarised): from 66 s (144 atoms, 2 k-points) to 13 min (144 atoms, 2×2×2 k-mesh) on 16 vCPUs, summing to 1.9 h.", "r²SCAN+rVV10 single point, out of memory, 2 runs (240 atoms, 2×2×2 k-mesh, spin-polarised): 8 to 11 s each on 16 vCPUs.", "PBEsol+U single point, 2 runs (48 atoms, spin-polarised): 40 s (8 k-points) and 43 s (36 k-points) on 16 vCPUs (Intel Xeon).", "PBEsol+U relaxation (48 atoms, 8 k-points, spin-polarised, 6 steps): 89 s on 16 vCPUs (Intel Xeon).", "PBEsol+U single point with band energies, 2 runs (48 atoms, 36 k-points, spin-polarised): 80 s (bands at 5 k-points) and 97 s (bands at 34 k-points) on 16 vCPUs (AMD EPYC).", "PBEsol+U DFPT permittivity and Born charges with their ground state (48 atoms, 12 k-points, further k-points of its own for the field's response, spin-polarised): 13 min on 16 vCPUs (Intel Xeon).", "phono3py and FourPhonon, phonon Boltzmann transport with three-phonon scattering and randomly sampled four-phonon processes, after a fit of force constants to given forces (24 atoms, 273 three-phonon q-points): 4.9 min on 16 vCPUs (AMD EPYC).", "Together these used 36 vCPU-hours."]}}